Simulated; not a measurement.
{"formula": "Nb2Fe5SiB2", "space_group": "P4/mbm", "property": "Bader charges", "method": {"name": "r²SCAN, with Bader's analysis of the density", "program": "our DFT code", "known_error": "In our tests on over 100 crystals, our DFT code's and VASP's mean charges of an element differed by 0.01 e in the median, and by about 0.3 e at most, in perchlorates, where our DFT code's match a calculation with all the electrons."}, "notes": ["Sites are numbered by element in the order of the structure's list, and are given only where an element's atoms differ by 0.05 e or more.", "A Bader charge is not an oxidation state: in a salt it's usually smaller, and in an alloy it also counts how the atoms share the space.", "Our own script averages the atoms' charges, and gives any maximum of the density on a bond between two like atoms of a non-metal or metalloid to those atoms.", "Electrons between the atoms, as in an electride, count as an atom's unless the density has a maximum there.", "The remaining notes are on the crystal's structure and ground state.", "r²SCAN puts the magnetic metals Cr, Fe and Co too low in energy beside many of their compounds, so one that has been made can seem unstable, most of all where that element is among its competing phases."], "structure": {"cell": {"a": 8.602, "c": 2.84}, "sites": [["Nb", "4g", 0.1764, 0.6764, 0], ["Fe", "2c", 0, 0.5, 0.5], ["Fe", "8j", 0.0672, 0.2147, 0.5], ["Si", "2a", 0, 0, 0], ["B", "4g", 0.3779, 0.8779, 0]], "relaxed_in": "r²SCAN", "starting_structure": "a calculated one from the Alexandria database"}, "values": {"mean_charges_e": {"Nb": 1.28, "Fe": -0.24, "Si": 0.09, "B": -0.72}, "charges_of_unlike_sites_e": {"Fe1": -0.17, "Fe2": -0.26}, "mean_basin_volumes_Å3": {"Nb": 11.9, "Fe": 10.7, "Si": 11.8, "B": 7.9}}, "ground_state": {"method": "r²SCAN", "program": "our DFT code", "energy_above_hull_meV_per_atom": 133, "magnetic_order": "none"}, "run_times": {"this_property": ["Our DFT code, r²SCAN single point with Bader charges (20 atoms, 384 k-points): 92 s on 4 vCPUs (AMD EPYC)."]}}